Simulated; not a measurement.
{"material": "amorphous P₀.₈Ti₀.₂O₂.₄ on Si", "family": "amorphous insulators on silicon, germanium and other cubic channels", "design": {"channel": "Si", "host": "P", "guest": "Ti", "share": 0.2, "nitrogen": 0}, "what": "one cell of amorphous P₀.₈Ti₀.₂O₂.₄", "formula": "Ti6O72P24", "method": "Quenched from the melt with the learned potential PET-MAD, which also gave the vibrations, and relaxed with its cell in r²SCAN (our DFT code). The gap with vibrations is from one snapshot, so its difference from the gap at rest is noisy. A gap is at Γ. It passes over one filled level for every 20 anions, and up to as many empty ones that are spread over fewer than ten atoms. The optical permittivity is from r²SCAN in VASP.", "check_against_measurements": {"summary": "This method failed its check, against internal photoemission from one group on 12 channels and photoemission from seven groups on silicon. Between channels, a change in the insulator's conduction edge over the channel's valence edge was 0.68 eV off (root mean square), where 0.5 was allowed and predicting no change gives 0.70. A change of insulator was 0.69 eV off for electrons, against 0.64, and 0.87 for holes, against 0.92. Without silica, both were about twice as far off as predicting no change. Against internal photoemission, the conduction edges of insulators other than silica lay 0.5 eV too low on silicon, on average, and 0.5 eV too high on germanium. Barriers for holes were 0.7 eV too high on average, and Al₂O₃'s and HfO₂'s on silicon 0.9 to 2.3 eV too high. Nine of the alloy channels weren't compared, SiGe among them. The channel's gap, which the barrier for electrons subtracts, is unchecked, as are the density, the permittivity and the bonds.", "properties": {}}, "caveats": ["By our own rule, a cell is partly crystallised if its cations' strongest Bragg peak is over half a perfect crystal's. Glassy ones have 0.15 to 0.4 of it, and some lie between.", "The hybrid's gaps of these glasses can miss those of real films by about 2 eV either way. Silica's is 9.9 eV against a measured 8.9 (Afanas'ev and Stesmans, 2000)."], "quench_ps": 14.1, "partly_crystallised": false, "density_g_cm3": 2.036, "optical_permittivity_zz": 2.184, "gap_ev": {"r2scan": 3.447, "hse06": 4.773, "dielectric_dependent_pbe0": 7.765, "dielectric_dependent_pbe0_with_vibrations": 7.567}, "cations": {"P": {"anions_around": 4.0, "median_bond_angstrom": 1.562}, "Ti": {"anions_around": 5.5, "median_bond_angstrom": 1.954}}, "largest_force_left_ev_angstrom": 0.043, "structure_from_learned_potential": {"lattice_angstrom": [[12.271, 0.0, 0.0], [0.0, 12.271, 0.0], [0.0, 0.0, 12.271]], "sites_fractional": [["P", 0.5893, 0.5772, 0.7254], ["P", 0.8618, 0.0152, 0.6584], ["O", 0.1005, 0.4125, 0.334], ["O", 0.5038, 0.3549, 0.1332], ["Ti", 0.1009, 0.9858, 0.7435], ["O", 0.1282, 0.1388, 0.7913], ["O", 0.5884, 0.0792, 0.6614], ["P", 0.4455, 0.6742, 0.8938], ["O", 0.0577, 0.9195, 0.425], ["O", 0.756, 0.3833, 0.2266], ["P", 0.8148, 0.9875, 0.076], ["O", 0.9346, 0.6696, 0.72], ["O", 0.6543, 0.9736, 0.8211], ["O", 0.2923, 0.4957, 0.6935], ["Ti", 0.1744, 0.4101, 0.6339], ["P", 0.3967, 0.2932, 0.1316], ["O", 0.9249, 0.3074, 0.1384], ["O", 0.4825, 0.6527, 0.0173], ["O", 0.7623, 0.8785, 0.0396], ["O", 0.6361, 0.5556, 0.3314], ["P", 0.4902, 0.3894, 0.4369], ["O", 0.2243, 0.2662, 0.9161], ["O", 0.7881, 0.1184, 0.6648], ["O", 0.3784, 0.329, 0.4442], ["O", 0.5596, 0.3527, 0.3448], ["O", 0.4666, 0.5115, 0.4416], ["O", 0.8734, 0.4377, 0.7558], ["O", 0.1137, 0.5637, 0.1896], ["P", 0.0353, 0.2459, 0.1254], ["O", 0.6188, 0.8017, 0.7044], ["Ti", 0.0727, 0.271, 0.4046], ["P", 0.597, 0.6651, 0.0768], ["O", 0.0559, 0.7041, 0.5596], ["P", 0.5602, 0.0581, 0.7883], ["Ti", 0.6003, 0.4544, 0.2157], ["O", 0.0814, 0.2004, 0.2249], ["O", 0.8566, 0.0482, 0.9627], ["O", 0.3848, 0.1863, 0.0828], ["O", 0.2195, 0.2259, 0.3896], ["Ti", 0.8416, 0.5362, 0.6761], ["P", 0.0431, 0.5865, 0.5045], ["O", 0.9389, 0.5355, 0.5428], ["O", 0.6375, 0.5476, 0.0969], ["O", 0.8861, 0.7177, 0.9892], ["P", 0.0569, 0.5159, 0.2812], ["O", 0.0247, 0.1266, 0.4417], ["O", 0.7548, 0.0508, 0.1542], ["O", 0.6664, 0.2667, 0.6721], ["O", 0.9468, 0.9706, 0.1025], ["O", 0.7851, 0.9154, 0.673], ["P", 0.2107, 0.3661, 0.9939], ["O", 0.7794, 0.821, 0.846], ["P", 0.338, 0.2349, 0.356], ["P", 0.9822, 0.038, 0.9972], ["O", 0.0374, 0.6055, 0.3779], ["O", 0.1475, 0.5262, 0.529], ["P", 0.5162, 0.5984, 0.3452], ["O", 0.0476, 0.8436, 0.7101], ["O", 0.6011, 0.7436, 0.1647], ["P", 0.0416, 0.7205, 0.6901], ["O", 0.6743, 0.7078, 0.9738], ["O", 0.7104, 0.6002, 0.7408], ["O", 0.9435, 0.0297, 0.7465], ["O", 0.9306, 0.4847, 0.2487], ["O", 0.2494, 0.9554, 0.7723], ["O", 0.3391, 0.309, 0.248], ["O", 0.9146, 0.3037, 0.3455], ["P", 0.0345, 0.0144, 0.4914], ["O", 0.1046, 0.0234, 0.5996], ["P", 0.8738, 0.3693, 0.2508], ["O", 0.5613, 0.1533, 0.8574], ["O", 0.5401, 0.3566, 0.5513], ["O", 0.4077, 0.14, 0.3544], ["O", 0.0578, 0.985, 0.9217], ["O", 0.1087, 0.3327, 0.0652], ["O", 0.485, 0.7072, 0.3766], ["O", 0.7299, 0.4435, 0.579], ["O", 0.3343, 0.6188, 0.8816], ["O", 0.1413, 0.6733, 0.7474], ["O", 0.6772, 0.1579, 0.4899], ["P", 0.3415, 0.0054, 0.8434], ["P", 0.6979, 0.8681, 0.7589], ["P", 0.7836, 0.7701, 0.9659], ["O", 0.5314, 0.5923, 0.8384], ["O", 0.9079, 0.9993, 0.5441], ["O", 0.5306, 0.6094, 0.6281], ["O", 0.0882, 0.3181, 0.5369], ["O", 0.4535, 0.9888, 0.7756], ["O", 0.019, 0.1573, 0.0302], ["O", 0.5893, 0.4385, 0.731], ["P", 0.6376, 0.3844, 0.6292], ["P", 0.229, 0.2076, 0.7997], ["O", 0.2479, 0.2846, 0.7082], ["O", 0.3316, 0.1352, 0.8125], ["P", 0.677, 0.1559, 0.6072], ["O", 0.4706, 0.5378, 0.2413], ["Ti", 0.2197, 0.5526, 0.8004], ["O", 0.454, 0.7874, 0.8606], ["O", 0.1012, 0.4569, 0.7416], ["O", 0.3433, 0.9834, 0.9586], ["O", 0.3114, 0.3795, 0.0655], ["O", 0.1857, 0.4677, 0.9353]]}, "structure_after_r2scan": {"lattice_angstrom": [[11.987, -0.482, 0.119], [-0.482, 12.587, -0.314], [0.119, -0.314, 11.826]], "sites_fractional": [["P", 0.5938, 0.5681, 0.718], ["P", 0.8406, 0.0063, 0.6399], ["O", 0.1189, 0.4164, 0.3323], ["O", 0.5263, 0.3462, 0.1276], ["Ti", 0.0884, 0.9935, 0.7246], ["O", 0.1278, 0.1496, 0.7639], ["O", 0.5687, 0.0814, 0.6717], ["P", 0.4738, 0.6824, 0.9159], ["O", 0.035, 0.9551, 0.3693], ["O", 0.7641, 0.3978, 0.2364], ["P", 0.7971, 0.0034, 0.0718], ["O", 0.945, 0.6662, 0.7281], ["O", 0.6394, 0.9669, 0.8167], ["O", 0.3072, 0.5201, 0.7144], ["Ti", 0.1865, 0.4261, 0.6448], ["P", 0.4128, 0.2839, 0.1202], ["O", 0.9239, 0.3133, 0.1393], ["O", 0.5081, 0.636, 0.0324], ["O", 0.7431, 0.891, 0.0327], ["O", 0.6051, 0.5464, 0.3622], ["P", 0.4915, 0.3449, 0.439], ["O", 0.2186, 0.2715, 0.9131], ["O", 0.7751, 0.1091, 0.6537], ["O", 0.4075, 0.2452, 0.4405], ["O", 0.5771, 0.3377, 0.3473], ["O", 0.4281, 0.4467, 0.4417], ["O", 0.8697, 0.4484, 0.7643], ["O", 0.1479, 0.5578, 0.1819], ["P", 0.033, 0.2541, 0.1244], ["O", 0.5839, 0.7928, 0.6888], ["Ti", 0.0704, 0.2818, 0.4085], ["P", 0.6234, 0.6621, 0.0972], ["O", 0.0806, 0.7055, 0.5686], ["P", 0.5555, 0.0566, 0.8045], ["Ti", 0.607, 0.4509, 0.2292], ["O", 0.0696, 0.205, 0.2246], ["O", 0.8418, 0.0587, 0.953], ["O", 0.3982, 0.1854, 0.0521], ["O", 0.2139, 0.2333, 0.3885], ["Ti", 0.8506, 0.5359, 0.6741], ["P", 0.0707, 0.5892, 0.5092], ["O", 0.96, 0.533, 0.5408], ["O", 0.659, 0.5513, 0.1221], ["O", 0.9067, 0.7856, 0.9609], ["P", 0.0866, 0.5166, 0.2789], ["O", 0.0046, 0.1453, 0.4526], ["O", 0.7346, 0.0647, 0.1528], ["O", 0.6714, 0.2631, 0.6799], ["O", 0.9318, 0.9946, 0.0972], ["O", 0.756, 0.9083, 0.6542], ["P", 0.2255, 0.37, 0.9991], ["O", 0.7504, 0.8157, 0.8319], ["P", 0.3233, 0.1976, 0.3385], ["P", 0.9701, 0.0531, 0.9855], ["O", 0.0757, 0.6086, 0.3794], ["O", 0.1738, 0.5363, 0.5387], ["P", 0.475, 0.5541, 0.3643], ["O", 0.0496, 0.8457, 0.7164], ["O", 0.6245, 0.7451, 0.1863], ["P", 0.0552, 0.7255, 0.7031], ["O", 0.709, 0.6948, 0.9907], ["O", 0.7165, 0.6074, 0.7265], ["O", 0.9264, 0.0204, 0.7292], ["O", 0.9535, 0.4902, 0.2504], ["O", 0.2397, 0.9726, 0.7481], ["O", 0.3583, 0.283, 0.2448], ["O", 0.9156, 0.3195, 0.3542], ["P", 0.0141, 0.0269, 0.4653], ["O", 0.0868, 0.0142, 0.5733], ["P", 0.8826, 0.38, 0.2559], ["O", 0.5792, 0.1473, 0.8816], ["O", 0.5394, 0.3394, 0.5617], ["O", 0.3377, 0.0872, 0.3081], ["O", 0.0458, 0.0033, 0.9044], ["O", 0.1184, 0.3421, 0.0751], ["O", 0.4179, 0.6454, 0.4052], ["O", 0.7385, 0.4309, 0.5755], ["O", 0.3489, 0.6541, 0.9042], ["O", 0.1532, 0.6905, 0.7678], ["O", 0.6516, 0.1535, 0.4883], ["P", 0.3171, 0.0251, 0.841], ["P", 0.6678, 0.8601, 0.7487], ["P", 0.7872, 0.7918, 0.9563], ["O", 0.532, 0.5984, 0.8315], ["O", 0.8852, 0.9911, 0.5189], ["O", 0.534, 0.5723, 0.6133], ["O", 0.0919, 0.3351, 0.5459], ["O", 0.4388, 0.9919, 0.8024], ["O", 0.0138, 0.1728, 0.0181], ["O", 0.5997, 0.4355, 0.7415], ["P", 0.6439, 0.3744, 0.6356], ["P", 0.2326, 0.2195, 0.788], ["O", 0.2631, 0.3042, 0.7072], ["O", 0.333, 0.1494, 0.8017], ["P", 0.6633, 0.1517, 0.6091], ["O", 0.4571, 0.501, 0.2434], ["Ti", 0.2299, 0.5744, 0.822], ["O", 0.5179, 0.7932, 0.908], ["O", 0.109, 0.4723, 0.7565], ["O", 0.2848, 0.0094, 0.9572], ["O", 0.3301, 0.3719, 0.0702], ["O", 0.2167, 0.4725, 0.9474]]}, "run_times": ["r²SCAN and HSE06 on the channel's crystal in our DFT code (8 atoms): 26 s on 16 vCPUs (Intel Xeon).", "melt, quench and vibrations of the glass with PET-MAD, 6 runs (102 atoms): 965 to 1,821 s each on 4 vCPUs (AMD EPYC, Intel Xeon).", "r²SCAN relaxation of the glass in our DFT code, 6 runs (102 atoms): 288 to 1,166 s each on 16 vCPUs (AMD EPYC, Intel Xeon).", "levels of the glass in our DFT code, once with HSE06 and twice with dielectric-dependent PBE0, 6 runs (102 atoms): 188 to 646 s each on 16 vCPUs (AMD EPYC, Intel Xeon).", "melt and quench of the insulator on the channel with PET-MAD, 10 runs (223 atoms): 988 to 1,651 s each on 16 vCPUs (AMD EPYC).", "r²SCAN relaxation of the stack in our DFT code, 10 runs (223 atoms): 173 to 379 s each on 16 vCPUs (AMD EPYC, Intel Xeon)."]}